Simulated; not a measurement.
{"formula": "NaSbS2", "space_group": "C2/c", "property": "point defect", "of": {"defect": "interstitial S"}, "method": {"name": "HSE06 supercell at one k-point, with the atoms held where r²SCAN left them after a search in PBEsol, and corrected for its size", "program": "VASP 6.6.1, with our DFT code for the band gap and the permittivities, and pydefect 0.10.1 for the correction", "known_error": "This sort of defect wasn't checked systematically, but donors' levels deeper than 0.1 eV were 0.3 eV from measured ones on average, and anion vacancies' 0.5 eV."}, "notes": ["Charges from 0 to −2 were calculated, in a supercell of 48 atoms whose images lie 10.8 Å apart. There, at one mean-value k-point, away from Γ, VASP relaxed nine defect structures with PBEsol, and then, with r²SCAN, the best at each charge that the defect held. A relaxation stops, often at its first step in the second functional, once it is predicted to gain under 4 meV more in the first or 8 meV in the second, and that gain is counted. One that runs out of steps may have up to 50 meV left. The size correction (after Kumagai and Oba) uses a static permittivity of 9 to 54 by axis.", "Only its likeliest places were calculated, so a lower one may have been missed. Only the nearest neighbours are listed, so longer bonds may be left out.", "The remaining notes are on the crystal's structure and ground state.", "The gap in r²SCAN is typically 20 to 30% too narrow, by our tests."], "values": {"host_band_gap_eV": 1.57, "stable_charges": [0, -2], "further_charges_may_be_stable": true, "transition_levels": [{"charges": "0/-2", "above_valence_band_eV": 1.13, "below_conduction_band_eV": 0.45}]}, "structure": {"cell": {"a": 8.285, "b": 8.328, "c": 6.863, "beta": 124.58}, "sites": [["Na", "4e", 0, 0.1343, 0.25], ["Sb", "4e", 0, 0.6015, 0.25], ["S", "8f", 0.2213, 0.4114, 0.2407]], "relaxed_in": "r²SCAN", "starting_structure": "a measured one from the Crystallography Open Database"}, "ground_state": {"method": "r²SCAN", "program": "our DFT code", "energy_above_hull_meV_per_atom": 0, "magnetic_order": "none"}, "notes_on_the_results": {"notes": ["VASP then ran HSE06 on three of the defect's structures and on the perfect cell, with the atoms held. Those are the states that were stable in r²SCAN or might become so, and the hybrid hasn't tested any other charge. The valence-band top is the perfect cell's highest level, moved by r²SCAN's step from its k-point to the true top, and the gap of 1.6 eV is HSE06's by our DFT code. These values leave out spin–orbit coupling, which narrows the ground state's gap by 0.05 eV.", "As the Fermi level rises through the gap, the defect's charge goes from 0 to −2. (0/−2) lies 1.13 eV above the valence-band top and 0.45 eV below the conduction-band bottom. It takes more than one electron at once (negative U), and there the charge −1 lies 0.68 eV higher. No positive state was found to be stable in the gap.", "Counting from the valence-band top, the study from r²SCAN's energies, in the same gap, has (0/−2) at 1.08 eV.", "At a charge of −2, it has 1 Sb at 2.33 Å, 1 S at 2.74 Å and 2 Na at 2.85 to 2.96 Å, and one S atom has moved 1.0 Å away from it. At a charge of 0, it has 1 S at 2.04 Å, and 2 S atoms have moved 0.7 Å away from it.", "No run was made at a positive charge, since the search stops where PBEsol shows no level of the defect's own for more holes, so such a state isn't ruled out.", "The remaining notes are on the crystal's structure and ground state.", "The crystal's relaxation began in space group P-1 with 8 atoms in the primitive cell, and ended within 0.03 Å of the higher symmetry of space group C2/c."]}, "run_times": {"this_property": ["Our DFT code, r²SCAN single point, 2 runs (8 atoms): 5 s (4×4×4 k-mesh) and 21 s (240 k-points) on 4 vCPUs (Intel Xeon 6975P-C).", "Our DFT code, r²SCAN single point with band energies, 2 runs (8 atoms): 7 s (100 k-points, bands at 4 k-points) and 15 s (4×4×4 k-mesh, bands at 198 k-points) on 4 vCPUs (Intel Xeon 6975P-C).", "Our DFT code, HSE06 single point with band energies (8 atoms, 100 k-points, bands at 2 k-points): 1.7 min on 16 vCPUs (AMD EPYC).", "Our DFT code, r²SCAN DFPT Γ-point phonons, permittivity and Born charges with their ground state (8 atoms, 150 k-points, 448-point k-mesh for the density and further k-points of its own for the field's response): 2.0 min on 16 vCPUs (AMD EPYC).", "pydefect, finite-size charge corrections, 8 runs: 2 to 3 s each on 4 vCPUs (AMD EPYC), summing to 21 s.", "Its runs, timed or not, include those on the perfect crystal, and the semilocal search for the defect's structures."]}}